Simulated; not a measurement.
{"material": "Ni₃B on 6H-SiC(0001)", "family": "contacts to silicon carbide", "design": {"semiconductor": "6H-SiC", "face": "(0001)", "contact": "Ni3B"}, "name": "Ni₃B on 6H-SiC(0001)", "semiconductor": "6H-SiC", "semiconductor_face": "(0001)", "contact": "Ni3B", "contact_structure": "relaxed from COD 8102955", "contact_space_group": "Pnma", "spin": "none, so any magnetic order is left out", "terminating_element": null, "segregated_element": null, "method": "Periodic cells of alternating semiconductor and contact, each with two interfaces and its own orientation of the contact, which takes the strain. The learned potential PET-MAD chose each cell's endings and arrangement. Our DFT code then relaxed all but the semiconductor's middle in r²SCAN (PAW, 480 eV). A barrier joins r²SCAN's Fermi level to the bulk's HSE06 band edges through the electrostatic potential in that middle, with spin–orbit coupling in the valence edge. It is the named face's, and the interface energy is the mean of that face's and the opposite one's. The interface energy is against the bulk semiconductor and the strained contact, whose strain energy is the learned potential's, at the chemical potentials given, which are in the middle of any range that is left free, and against the pure element for any added atoms. That with no reservoir has each cell at the potentials that favour it least, of those that the two crystals allow. A relaxation has settled once its forces are under 0.12 eV/Å and the next step promises under 0.03 eV, or once they are under 0.35 eV/Å and two steps have gained under 0.03 eV.", "check_against_measurements": {"summary": "This method failed its comparison with measurements on such contacts. Against 8 published barriers of cleanly laid or reacted contacts on bare 6H-SiC, it was 0.39 eV off (root mean square), and 0.18 eV too high on average. Seven more, on oxygen-covered 3C-SiC, were 0.71 eV too low. Over all 15, the difference between two contacts was 0.51 eV off, which is worse than the 0.41 eV of predicting none, and had the right sign in only 12 of 23 pairs that differ by 0.2 eV or more. Most compounds, and interface energies, are unchecked. The calculated gaps are 0.11 to 0.14 eV under the measured ones in Hara's thesis (Kyoto University). So these values are this method's, and aren't known to be a real contact's.", "properties": {}}, "notes": ["on this polar face the barrier is rough, as the potential's slope in the semiconductor's middle is followed in a straight line to the face", "every interface is clean and at 0 K; the search lets the outer 3 to 4 Å of each crystal mix, which for a reactive metal can take up most or all of the contact, as that may be only 11 Å thick", "the search is short and can miss the lowest arrangement, and the barriers have no image lowering or band bending", "the k-mesh is shifted to leave out the zone's centre, so states at a band's very edge aren't sampled; a negative barrier means that the Fermi level lies in the band, and its size is rough", "VASP supplied the band edges' small steps from the k-mesh to the true extrema, and the spin–orbit shift", "the search could add or remove outer atoms, so the element that meets the contact needn't be the one that usually ends this face"], "electron_barrier_eV": 1.11, "hole_barrier_eV": 1.8, "hse06_band_gap_eV": 2.91, "interface_energy_J_per_m2": 1.33, "interface_energy_with_no_reservoir_J_per_m2": 1.9, "values_are": "means over the cells", "cells_without_a_result": 0, "barrier_standard_error_eV": 0.16, "barrier_standard_error_is": "from the 0.27 eV by which such a contact's cells usually scatter", "chemical_potentials_against_the_elements_eV": {"Si": -0.36, "C": -0.36, "Ni": -0.16, "B": -0.48}, "cells": [{"contact_face": "(010)", "contact_strains_percent": [3.7, -5.5], "area_angstrom2": 65.6, "formula": "C64B24Ni82Si74", "electron_barrier_eV": 1.09, "hole_barrier_eV": 1.82, "interface_energy_J_per_m2": 1.31, "rough_electron_barrier_at_the_opposite_face_eV": 1.19, "k_mesh": [6, 2, 1], "largest_force_eV_per_angstrom": 0.075, "relaxation_settled": true, "thickest_mixed_layer_angstrom": 0.6, "contact_atoms": 106, "contact_atoms_over_3.6_angstrom_from_the_semiconductors": 68, "structure_from_the_learned_potential": {"lattice_angstrom": [[0.0, 5.329, 0.0], [-12.307, 0.0, 0.0], [-2.039, 1.366, 37.265]], "species": ["B", "B", "Ni", "Ni", "B", "B", "B", "B", "Ni", "Ni", "Ni", "Ni", "Ni", "Ni", "Ni", "Ni", "Ni", "Ni", "Ni", "Ni", "Ni", "Ni", "Ni", "Ni", "Si", "Si", "Si", "Si", "Si", "Si", "Si", "Si", "C", "C", "C", "C", "C", "C", "C", "C", "Si", "Si", "Si", "Si", "Si", "Si", "Si", "Si", "C", "C", "C", "C", "C", "C", "C", "C", "Si", "Si", "Si", "Si", "Si", "Si", "Si", "Si", "C", "C", "C", "C", "C", "C", "C", "C", "Si", "Si", "Si", "Si", "Si", "Si", "Si", "Si", "C", "C", "C", "C", "C", "C", "C", "C", "Si", "Si", "Si", "Si", "Si", "Si", "Si", "Si", "C", "C", "C", "C", "C", "C", "C", "C", "Si", "Si", "Si", "Si", "Si", "Si", "Si", "Si", "C", "C", "C", "C", "C", "C", "C", "C", "Si", "Si", "Si", "Si", "Si", "Si", "Si", "Si", "C", "C", "C", "C", "C", "C", "C", "C", "Si", "Si", "Si", "Si", "Si", "Si", "Si", "Si", "C", "C", "C", "C", "C", "C", "C", "C", "Si", "Si", "Si", "Si", "Si", "Si", "Si", "Si", "Ni", "Ni", "Ni", "Ni", "Si", "Si", "Ni", "Ni", "Ni", "Ni", "Ni", "Ni", "B", "B", "Ni", "Ni", "B", "B", "Ni", "Ni", "Ni", "Ni", "B", "B", "Ni", "Ni", "Ni", "Ni", "Ni", "Ni", "Ni", "Ni", "Ni", "Ni", "Ni", "Ni", "Ni", "Ni", "Ni", "Ni", "Ni", "Ni", "B", "B", "B", "B", "B", "B", "Ni", "Ni", "Ni", "Ni", "Ni", "Ni", "Ni", "Ni", "Ni", "Ni", "Ni", "Ni", "Ni", "Ni", "Ni", "Ni", "Ni", "Ni", "B", "B", "B", "B", "B", "B", "Ni", "Ni", "Ni", "Ni", "Ni", "Ni", "Ni", "Ni", "Ni", "Ni", "Ni", "Ni"], "cartesian_positions_angstrom": [[-5.13, 0.102, -13.213], [-2.563, 2.765, -13.212], [-8.477, 1.913, -13.154], [-11.52, 4.578, -13.152], [-1.078, 0.069, -13.174], [-6.617, 2.737, -13.176], [-10.682, 2.71, -13.106], [-9.317, 0.046, -13.105], [-0.183, 1.888, -13.126], [-7.507, 4.559, -13.128], [-3.322, 4.68, -13.148], [-4.369, 2.015, -13.148], [-1.319, 3.77, -12.079], [-6.372, 1.11, -12.079], [-5.512, 3.92, -11.888], [-2.181, 1.258, -11.887], [-10.416, 1.162, -11.78], [-9.581, 3.826, -11.781], [-0.118, 0.167, -11.035], [-7.574, 2.831, -11.034], [-4.331, 0.763, -10.995], [-3.358, 3.434, -10.992], [-8.333, 0.404, -10.952], [-11.663, 3.066, -10.952], [-9.389, 2.095, -9.907], [-10.608, 4.758, -9.908], [-1.436, 4.089, -9.817], [-6.252, 1.421, -9.817], [-4.789, 4.45, -9.656], [-2.911, 1.79, -9.656], [-7.246, 4.416, -9.627], [-0.452, 1.751, -9.628], [-9.266, 1.841, -7.97], [-10.734, 4.506, -7.971], [-1.525, 4.406, -7.901], [-6.167, 1.742, -7.901], [-7.66, 4.437, -7.805], [-0.033, 1.773, -7.807], [-4.608, 4.422, -7.794], [-3.085, 1.758, -7.794], [-9.216, 0.045, -7.301], [-10.785, 2.709, -7.302], [-7.705, 2.657, -7.265], [-12.295, 5.322, -7.266], [-3.056, 5.299, -7.23], [-4.638, 2.634, -7.23], [-6.14, 5.325, -7.173], [-1.554, 2.66, -7.174], [-9.233, 0.019, -5.383], [-10.768, 2.683, -5.384], [-6.148, 5.332, -5.308], [-7.699, 2.656, -5.362], [-3.065, 5.317, -5.34], [-4.629, 2.652, -5.34], [0.005, -0.008, -5.362], [-1.546, 2.667, -5.308], [-10.762, 4.448, -4.73], [0.008, 1.778, -4.727], [-7.701, 4.442, -4.727], [-9.238, 1.784, -4.73], [-4.61, 4.433, -4.71], [-6.164, 1.777, -4.705], [-1.53, 4.441, -4.706], [-3.083, 1.769, -4.71], [-10.768, 4.441, -2.831], [0.0, 1.776, -2.831], [-7.692, 4.441, -2.831], [-9.23, 1.776, -2.831], [-4.615, 4.441, -2.831], [-6.153, 1.776, -2.831], [-1.538, 4.441, -2.831], [-3.077, 1.776, -2.831], [0.0, 3.553, -2.204], [-1.538, 0.888, -2.204], [-9.23, 3.553, -2.204], [-10.768, 0.888, -2.204], [-6.153, 3.553, -2.204], [-7.692, 0.888, -2.204], [-3.077, 3.553, -2.204], [-4.615, 0.888, -2.204], [0.0, 3.553, -0.317], [-1.538, 0.888, -0.317], [-9.23, 3.553, -0.317], [-10.768, 0.888, -0.317], [-6.153, 3.553, -0.317], [-7.692, 0.888, -0.317], [-3.077, 3.553, -0.317], [-4.615, 0.888, -0.317], [-9.23, 0.0, 0.314], [-10.768, 2.664, 0.314], [-6.153, 5.329, 0.314], [-7.692, 2.664, 0.314], [-3.077, 5.329, 0.314], [-4.615, 2.664, 0.314], [0.0, 0.0, 0.314], [-1.538, 2.664, 0.314], [-9.23, 0.0, 2.206], [-10.768, 2.664, 2.206], [-6.153, 5.329, 2.206], [-7.692, 2.664, 2.206], [-3.077, 5.329, 2.206], [-4.615, 2.664, 2.206], [0.0, 0.0, 2.206], [-1.538, 2.664, 2.206], [0.0, 3.553, 2.831], [-1.538, 0.888, 2.831], [-9.23, 3.553, 2.831], [-10.768, 0.888, 2.831], [-6.153, 3.553, 2.831], [-7.692, 0.888, 2.831], [-3.077, 3.553, 2.831], [-4.615, 0.888, 2.831], [-0.006, 3.554, 4.72], [-1.544, 0.887, 4.725], [-9.229, 3.562, 4.711], [-10.769, 0.898, 4.711], [-6.148, 3.551, 4.725], [-7.685, 0.89, 4.72], [-3.076, 3.546, 4.732], [-4.616, 0.881, 4.732], [-10.774, 4.451, 5.323], [-0.005, 1.775, 5.342], [-7.686, 4.44, 5.342], [-9.224, 1.787, 5.323], [-4.609, 4.432, 5.366], [-6.15, 1.779, 5.357], [-1.542, 4.444, 5.356], [-3.083, 1.768, 5.366], [-9.221, 1.796, 7.199], [-10.777, 4.46, 7.199], [-7.688, 4.438, 7.234], [-0.004, 1.774, 7.234], [-1.54, 4.448, 7.258], [-6.15, 1.783, 7.259], [-4.604, 4.424, 7.271], [-3.088, 1.759, 7.27], [-9.239, 0.023, 7.804], [-10.76, 2.687, 7.804], [-6.143, 5.333, 7.859], [-1.55, 2.669, 7.858], [-12.302, 5.323, 7.878], [-7.696, 2.658, 7.878], [-3.078, 5.314, 7.924], [-4.614, 2.65, 7.926], [-9.24, 0.037, 9.664], [-10.762, 2.702, 9.664], [-1.544, 2.669, 9.736], [-6.152, 5.333, 9.737], [-7.703, 2.644, 9.805], [-12.303, 5.309, 9.805], [-3.074, 5.294, 9.847], [-4.625, 2.63, 9.85], [-7.717, 4.479, 10.236], [-12.286, 1.816, 10.235], [-10.671, 4.43, 10.41], [-9.331, 1.765, 10.414], [-3.0, 1.748, 10.462], [-4.694, 4.414, 10.466], [-1.528, 4.395, 10.522], [-6.169, 1.73, 10.524], [-11.931, 0.263, 11.917], [-8.061, 2.92, 11.923], [-3.348, 5.248, 12.033], [-4.327, 2.586, 12.035], [-12.229, 2.53, 12.512], [-7.749, 5.187, 12.514], [-9.866, 4.366, 12.747], [-10.123, 1.699, 12.752], [-1.334, 4.271, 12.851], [-6.342, 1.605, 12.852], [-2.127, 1.792, 12.855], [-5.543, 4.461, 12.858], [-2.501, 0.174, 14.052], [-5.174, 2.841, 14.054], [-3.331, 3.618, 14.113], [-4.34, 0.958, 14.114], [-9.278, 2.901, 14.133], [-10.698, 0.236, 14.14], [-7.424, 3.6, 14.182], [-0.244, 0.939, 14.182], [-8.396, 1.038, 14.276], [-11.584, 3.702, 14.279], [-1.129, 2.841, 14.328], [-6.545, 0.176, 14.33], [-9.545, 4.461, 15.34], [-1.396, 4.462, 15.41], [-5.423, 4.339, 15.399], [-10.432, 1.799, 15.342], [-2.246, 1.672, 15.398], [-6.274, 1.797, 15.411], [-0.204, 2.521, 16.261], [-4.233, 2.497, 16.252], [-8.368, 2.564, 16.254], [-11.61, 5.227, 16.257], [-3.435, 5.158, 16.251], [-7.468, 5.187, 16.259], [-9.473, 0.669, 17.453], [-1.284, 0.641, 17.491], [-5.376, 0.645, 17.494], [-10.509, 3.33, 17.454], [-2.288, 3.303, 17.496], [-6.387, 3.31, 17.491], [-11.31, 1.451, 17.492], [-3.12, 1.41, 17.498], [-7.22, 1.439, 17.484], [-0.447, 4.098, 17.492], [-4.553, 4.078, 17.496], [-8.674, 4.118, 17.489], [-11.61, 5.201, 18.726], [-3.402, 5.174, 18.73], [-7.515, 5.199, 18.723], [-0.158, 2.528, 18.733], [-4.261, 2.519, 18.731], [-8.37, 2.535, 18.718], [-9.567, 4.418, 19.548], [-1.345, 4.421, 19.565], [-5.46, 4.425, 19.556], [-10.415, 1.76, 19.551], [-2.205, 1.74, 19.562], [-6.321, 1.766, 19.558], [-11.525, 3.622, 20.815], [-3.317, 3.621, 20.788], [-7.437, 3.647, 20.785], [-0.239, 0.956, 20.818], [-4.341, 0.976, 20.788], [-8.45, 0.968, 20.785], [-9.283, 2.854, 20.8], [-1.056, 2.841, 20.793], [-5.159, 2.861, 20.791], [-10.71, 0.183, 20.784], [-2.496, 0.178, 20.809], [-6.61, 0.2, 20.793], [-9.563, 4.432, 22.037], [-1.342, 4.392, 22.045], [-5.473, 4.43, 22.028], [-10.425, 1.73, 22.039], [-2.205, 1.759, 22.042], [-6.298, 1.772, 22.03], [-0.159, 2.501, 22.913], [-4.246, 2.56, 22.878], [-8.369, 2.525, 22.811], [-11.609, 5.167, 22.914], [-3.403, 5.184, 22.812], [-7.523, 5.227, 22.876]]}, "structure_relaxed_in_r2scan": {"lattice_angstrom": [[0.0, 5.329, 0.0], [-12.307, 0.0, 0.0], [-2.042, 1.358, 37.271]], "species": ["B", "B", "Ni", "Ni", "B", "B", "B", "B", "Ni", "Ni", "Ni", "Ni", "Ni", "Ni", "Ni", "Ni", "Ni", "Ni", "Ni", "Ni", "Ni", "Ni", "Ni", "Ni", "Si", "Si", "Si", "Si", "Si", "Si", "Si", "Si", "C", "C", "C", "C", "C", "C", "C", "C", "Si", "Si", "Si", "Si", "Si", "Si", "Si", "Si", "C", "C", "C", "C", "C", "C", "C", "C", "Si", "Si", "Si", "Si", "Si", "Si", "Si", "Si", "C", "C", "C", "C", "C", "C", "C", "C", "Si", "Si", "Si", "Si", "Si", "Si", "Si", "Si", "C", "C", "C", "C", "C", "C", "C", "C", "Si", "Si", "Si", "Si", "Si", "Si", "Si", "Si", "C", "C", "C", "C", "C", "C", "C", "C", "Si", "Si", "Si", "Si", "Si", "Si", "Si", "Si", "C", "C", "C", "C", "C", "C", "C", "C", "Si", "Si", "Si", "Si", "Si", "Si", "Si", "Si", "C", "C", "C", "C", "C", "C", "C", "C", "Si", "Si", "Si", "Si", "Si", "Si", "Si", "Si", "C", "C", "C", "C", "C", "C", "C", "C", "Si", "Si", "Si", "Si", "Si", "Si", "Si", "Si", "Ni", "Ni", "Ni", "Ni", "Si", "Si", "Ni", "Ni", "Ni", "Ni", "Ni", "Ni", "B", "B", "Ni", "Ni", "B", "B", "Ni", "Ni", "Ni", "Ni", "B", "B", "Ni", "Ni", "Ni", "Ni", "Ni", "Ni", "Ni", "Ni", "Ni", "Ni", "Ni", "Ni", "Ni", "Ni", "Ni", "Ni", "Ni", "Ni", "B", "B", "B", "B", "B", "B", "Ni", "Ni", "Ni", "Ni", "Ni", "Ni", "Ni", "Ni", "Ni", "Ni", "Ni", "Ni", "Ni", "Ni", "Ni", "Ni", "Ni", "Ni", "B", "B", "B", "B", "B", "B", "Ni", "Ni", "Ni", "Ni", "Ni", "Ni", "Ni", "Ni", "Ni", "Ni", "Ni", "Ni"], "cartesian_positions_angstrom": [[-5.116, 0.124, -13.247], [-2.573, 2.785, -13.246], [-8.481, 1.936, -13.137], [-11.513, 4.599, -13.133], [-1.077, 0.086, -13.178], [-6.613, 2.754, -13.179], [-10.67, 2.718, -13.086], [-9.326, 0.054, -13.082], [-0.18, 1.916, -13.152], [-7.51, 4.584, -13.154], [-3.313, 4.697, -13.16], [-4.378, 2.037, -13.157], [-1.331, 3.773, -12.088], [-6.358, 1.111, -12.09], [-5.507, 3.976, -11.918], [-2.185, 1.308, -11.917], [-10.427, 1.165, -11.724], [-9.568, 3.829, -11.724], [-0.168, 0.168, -11.034], [-7.522, 2.832, -11.034], [-4.312, 0.804, -10.99], [-3.379, 3.472, -10.989], [-8.31, 0.411, -10.968], [-11.685, 3.074, -10.966], [-9.325, 2.085, -9.9], [-10.673, 4.748, -9.9], [-1.448, 4.035, -9.808], [-6.244, 1.367, -9.808], [-4.794, 4.497, -9.652], [-2.902, 1.834, -9.652], [-7.244, 4.416, -9.615], [-0.452, 1.752, -9.616], [-9.259, 1.833, -7.972], [-10.74, 4.498, -7.971], [-1.525, 4.398, -7.901], [-6.168, 1.733, -7.901], [-7.663, 4.431, -7.797], [-0.03, 1.767, -7.798], [-4.613, 4.417, -7.793], [-3.081, 1.753, -7.793], [-9.218, 0.034, -7.302], [-10.781, 2.698, -7.303], [-7.701, 2.653, -7.263], [-12.298, 5.318, -7.263], [-3.057, 5.294, -7.236], [-4.636, 2.629, -7.236], [-6.142, 5.318, -7.168], [-1.551, 2.654, -7.169], [-9.232, 0.016, -5.38], [-10.768, 2.68, -5.381], [-6.148, 5.329, -5.302], [-7.696, 2.652, -5.356], [-3.064, 5.314, -5.337], [-4.628, 2.65, -5.337], [0.004, -0.012, -5.357], [-1.544, 2.664, -5.303], [-10.764, 4.445, -4.733], [0.007, 1.775, -4.729], [-7.7, 4.439, -4.729], [-9.236, 1.781, -4.733], [-4.609, 4.43, -4.713], [-6.161, 1.774, -4.708], [-1.531, 4.438, -4.708], [-3.083, 1.765, -4.713], [-10.768, 4.441, -2.831], [0.0, 1.776, -2.831], [-7.692, 4.441, -2.831], [-9.23, 1.776, -2.831], [-4.615, 4.441, -2.831], [-6.153, 1.776, -2.831], [-1.538, 4.441, -2.831], [-3.077, 1.776, -2.831], [0.0, 3.553, -2.204], [-1.538, 0.888, -2.204], [-9.23, 3.553, -2.204], [-10.768, 0.888, -2.204], [-6.153, 3.553, -2.204], [-7.692, 0.888, -2.204], [-3.077, 3.553, -2.204], [-4.615, 0.888, -2.204], [0.0, 3.553, -0.317], [-1.538, 0.888, -0.317], [-9.23, 3.553, -0.317], [-10.768, 0.888, -0.317], [-6.153, 3.553, -0.317], [-7.692, 0.888, -0.317], [-3.077, 3.553, -0.317], [-4.615, 0.888, -0.317], [-9.23, 0.0, 0.314], [-10.768, 2.664, 0.314], [-6.153, 5.329, 0.314], [-7.692, 2.664, 0.314], [-3.077, 5.329, 0.314], [-4.615, 2.664, 0.314], [0.0, 0.0, 0.314], [-1.538, 2.664, 0.314], [-9.23, 0.0, 2.206], [-10.768, 2.664, 2.206], [-6.153, 5.329, 2.206], [-7.692, 2.664, 2.206], [-3.077, 5.329, 2.206], [-4.615, 2.664, 2.206], [0.0, 0.0, 2.206], [-1.538, 2.664, 2.206], [0.0, 3.553, 2.831], [-1.538, 0.888, 2.831], [-9.23, 3.553, 2.831], [-10.768, 0.888, 2.831], [-6.153, 3.553, 2.831], [-7.692, 0.888, 2.831], [-3.077, 3.553, 2.831], [-4.615, 0.888, 2.831], [-0.004, 3.555, 4.718], [-1.543, 0.887, 4.721], [-9.229, 3.562, 4.708], [-10.768, 0.897, 4.708], [-6.148, 3.552, 4.721], [-7.686, 0.89, 4.718], [-3.074, 3.549, 4.729], [-4.617, 0.885, 4.729], [-10.773, 4.452, 5.326], [-0.004, 1.774, 5.342], [-7.686, 4.439, 5.342], [-9.224, 1.788, 5.326], [-4.609, 4.435, 5.362], [-6.152, 1.782, 5.358], [-1.538, 4.446, 5.357], [-3.082, 1.77, 5.362], [-9.224, 1.798, 7.198], [-10.773, 4.462, 7.198], [-7.686, 4.44, 7.229], [-0.004, 1.775, 7.228], [-1.537, 4.452, 7.255], [-6.153, 1.786, 7.256], [-4.604, 4.429, 7.26], [-3.085, 1.765, 7.26], [-9.233, 0.026, 7.807], [-10.763, 2.69, 7.807], [-6.142, 5.335, 7.86], [-1.547, 2.671, 7.859], [-12.296, 5.328, 7.886], [-7.7, 2.663, 7.887], [-3.077, 5.319, 7.918], [-4.613, 2.654, 7.919], [-9.229, 0.047, 9.661], [-10.766, 2.711, 9.661], [-1.541, 2.675, 9.731], [-6.147, 5.34, 9.732], [-7.706, 2.66, 9.81], [-12.289, 5.324, 9.808], [-3.07, 5.303, 9.834], [-4.618, 2.639, 9.835], [-7.714, 4.5, 10.256], [-12.281, 1.836, 10.254], [-10.644, 4.433, 10.421], [-9.352, 1.768, 10.423], [-2.999, 1.754, 10.456], [-4.688, 4.419, 10.458], [-1.521, 4.407, 10.515], [-6.167, 1.742, 10.515], [-11.925, 0.212, 11.921], [-8.068, 2.872, 11.925], [-3.358, 5.266, 12.058], [-4.319, 2.601, 12.059], [-12.283, 2.481, 12.514], [-7.702, 5.143, 12.514], [-9.837, 4.372, 12.736], [-10.152, 1.705, 12.738], [-1.355, 4.249, 12.84], [-6.322, 1.586, 12.84], [-2.166, 1.793, 12.882], [-5.51, 4.46, 12.879], [-2.503, 0.17, 14.073], [-5.173, 2.835, 14.07], [-3.327, 3.61, 14.133], [-4.35, 0.947, 14.133], [-9.279, 2.894, 14.106], [-10.704, 0.228, 14.109], [-7.413, 3.59, 14.185], [-0.26, 0.925, 14.187], [-8.401, 1.014, 14.245], [-11.581, 3.676, 14.248], [-1.141, 2.84, 14.326], [-6.533, 0.176, 14.325], [-9.551, 4.456, 15.325], [-1.386, 4.452, 15.411], [-5.432, 4.338, 15.411], [-10.43, 1.791, 15.326], [-2.241, 1.674, 15.414], [-6.287, 1.79, 15.41], [-0.195, 2.519, 16.257], [-4.24, 2.498, 16.256], [-8.374, 2.564, 16.245], [-11.608, 5.227, 16.25], [-3.43, 5.161, 16.255], [-7.479, 5.184, 16.252], [-9.476, 0.668, 17.446], [-1.28, 0.643, 17.497], [-5.382, 0.653, 17.493], [-10.508, 3.333, 17.446], [-2.286, 3.314, 17.499], [-6.39, 3.31, 17.494], [-11.318, 1.447, 17.492], [-3.118, 1.415, 17.497], [-7.23, 1.436, 17.473], [-0.438, 4.097, 17.485], [-4.555, 4.083, 17.492], [-8.664, 4.112, 17.488], [-11.611, 5.201, 18.726], [-3.412, 5.183, 18.731], [-7.518, 5.202, 18.717], [-0.156, 2.534, 18.731], [-4.254, 2.526, 18.73], [-8.367, 2.53, 18.714], [-9.569, 4.404, 19.549], [-1.352, 4.418, 19.564], [-5.466, 4.416, 19.556], [-10.414, 1.758, 19.548], [-2.202, 1.733, 19.566], [-6.315, 1.759, 19.555], [-11.53, 3.617, 20.826], [-3.317, 3.615, 20.794], [-7.441, 3.635, 20.787], [-0.235, 0.948, 20.829], [-4.34, 0.966, 20.792], [-8.455, 0.958, 20.785], [-9.29, 2.847, 20.806], [-1.055, 2.835, 20.79], [-5.161, 2.852, 20.791], [-10.709, 0.177, 20.775], [-2.489, 0.174, 20.816], [-6.612, 0.192, 20.791], [-9.574, 4.434, 22.04], [-1.336, 4.382, 22.046], [-5.465, 4.427, 22.025], [-10.433, 1.719, 22.037], [-2.199, 1.763, 22.046], [-6.312, 1.767, 22.026], [-0.149, 2.505, 22.938], [-4.251, 2.555, 22.87], [-8.384, 2.538, 22.814], [-11.621, 5.173, 22.94], [-3.39, 5.197, 22.815], [-7.524, 5.223, 22.868]]}}, {"contact_face": "(001)", "contact_strains_percent": [3.7, -6.2], "area_angstrom2": 32.8, "formula": "C32B11Ni35Si37", "electron_barrier_eV": 1.1, "hole_barrier_eV": 1.81, "interface_energy_J_per_m2": 1.44, "rough_electron_barrier_at_the_opposite_face_eV": 1.09, "k_mesh": [6, 4, 1], "largest_force_eV_per_angstrom": 0.11, "relaxation_settled": true, "thickest_mixed_layer_angstrom": 0.6, "contact_atoms": 46, "contact_atoms_over_3.6_angstrom_from_the_semiconductors": 26, "structure_from_the_learned_potential": {"lattice_angstrom": [[0.0, 5.329, 0.0], [-6.153, 0.0, 0.0], [-3.068, 0.125, 35.084]], "species": ["Ni", "Ni", "Ni", "B", "B", "Ni", "Ni", "Ni", "Ni", "Ni", "Ni", "Si", "Si", "Si", "Si", "C", "C", "C", "C", "Si", "Si", "Si", "Si", "C", "C", "C", "C", "Si", "Si", "Si", "Si", "C", "C", "C", "C", "Si", "Si", "Si", "Si", "C", "C", "C", "C", "Si", "Si", "Si", "Si", "C", "C", "C", "C", "Si", "Si", "Si", "Si", "C", "C", "C", "C", "Si", "Si", "Si", "Si", "C", "C", "C", "C", "Si", "Si", "Si", "Si", "C", "C", "C", "C", "Si", "Si", "Si", "Si", "Ni", "Ni", "B", "Si", "Ni", "Ni", "Ni", "B", "Ni", "B", "Ni", "Ni", "Ni", "Ni", "Ni", "B", "B", "Ni", "Ni", "Ni", "Ni", "Ni", "Ni", "B", "B", "Ni", "Ni", "Ni", "Ni", "Ni", "Ni", "B", "B", "Ni", "Ni", "Ni"], "cartesian_positions_angstrom": [[-4.958, 5.086, -13.176], [-1.208, 5.086, -13.175], [-3.081, 1.408, -13.107], [-6.16, 3.552, -12.752], [-3.083, 4.842, -12.327], [-6.161, 1.668, -12.178], [-1.87, 3.204, -11.691], [-4.295, 3.203, -11.693], [-4.271, 0.777, -11.012], [-1.893, 0.773, -11.009], [-6.156, 4.593, -10.967], [-6.156, 1.445, -9.899], [-3.082, 2.161, -9.77], [-4.363, 4.357, -9.664], [-1.788, 4.353, -9.66], [-6.155, 1.761, -7.966], [-3.078, 1.803, -7.876], [-4.612, 4.435, -7.813], [-1.542, 4.435, -7.811], [-1.53, 2.651, -7.245], [-4.626, 2.651, -7.247], [-6.154, 5.327, -7.245], [-3.078, 0.018, -7.22], [-3.078, 5.337, -5.335], [-4.625, 2.656, -5.353], [-0.001, 0.006, -5.351], [-1.531, 2.657, -5.352], [-4.618, 4.439, -4.72], [-0.001, 1.774, -4.711], [-1.537, 4.44, -4.72], [-3.077, 1.779, -4.715], [-4.615, 4.441, -2.831], [0.0, 1.776, -2.831], [-1.538, 4.441, -2.831], [-3.077, 1.776, -2.831], [0.0, 3.553, -2.204], [-1.538, 0.888, -2.204], [-3.077, 3.553, -2.204], [-4.615, 0.888, -2.204], [0.0, 3.553, -0.317], [-1.538, 0.888, -0.317], [-3.077, 3.553, -0.317], [-4.615, 0.888, -0.317], [-3.077, 5.329, 0.314], [-4.615, 2.664, 0.314], [0.0, 0.0, 0.314], [-1.538, 2.664, 0.314], [-3.077, 5.329, 2.206], [-4.615, 2.664, 2.206], [0.0, 0.0, 2.206], [-1.538, 2.664, 2.206], [0.0, 3.553, 2.831], [-1.538, 0.888, 2.831], [-3.077, 3.553, 2.831], [-4.615, 0.888, 2.831], [-0.0, 3.551, 4.72], [-1.539, 0.891, 4.727], [-3.077, 3.556, 4.724], [-4.615, 0.89, 4.726], [-4.62, 4.44, 5.342], [-0.0, 1.777, 5.348], [-1.534, 4.44, 5.342], [-3.078, 1.783, 5.35], [-4.626, 4.437, 7.235], [-1.528, 4.439, 7.234], [-6.153, 1.776, 7.247], [-3.076, 1.784, 7.252], [-3.077, 5.314, 7.826], [-1.524, 2.671, 7.871], [-4.629, 2.67, 7.872], [-6.153, 5.335, 7.883], [-3.079, 5.303, 9.701], [-1.516, 2.666, 9.789], [-6.156, 5.329, 9.797], [-4.643, 2.665, 9.791], [-3.078, 1.746, 10.239], [-1.559, 4.477, 10.44], [-4.598, 4.477, 10.44], [-6.155, 1.741, 10.537], [-1.871, 2.7, 12.019], [-4.276, 2.704, 12.017], [-3.078, 1.116, 12.271], [-6.152, 3.75, 12.591], [-1.834, 5.073, 12.86], [-4.317, 5.073, 12.861], [-6.151, 1.406, 12.96], [-3.076, 3.641, 13.584], [-3.077, 1.728, 14.088], [-6.154, 4.967, 14.252], [-1.218, 3.289, 14.455], [-4.935, 3.291, 14.455], [-1.199, 0.818, 15.218], [-4.955, 0.817, 15.218], [-3.076, 4.48, 15.457], [-6.152, 2.331, 15.838], [-3.076, 1.056, 16.116], [-6.153, 4.263, 16.419], [-4.25, 2.618, 16.675], [-1.901, 2.617, 16.676], [-1.894, 5.397, 17.48], [-4.256, 5.398, 17.481], [-6.152, 1.616, 17.739], [-3.076, 3.781, 17.89], [-6.152, 5.055, 18.358], [-3.076, 1.91, 18.771], [-4.969, 3.496, 18.809], [-1.182, 3.494, 18.809], [-1.182, 0.74, 19.731], [-4.968, 0.74, 19.732], [-3.075, 4.558, 19.807], [-6.151, 2.35, 20.047], [-3.074, 1.07, 20.684], [-6.152, 4.202, 20.872], [-4.269, 2.699, 20.998], [-1.879, 2.697, 20.999]]}, "structure_relaxed_in_r2scan": {"lattice_angstrom": [[0.0, 5.329, 0.0], [-6.153, 0.0, 0.0], [-3.072, 0.134, 35.098]], "species": ["Ni", "Ni", "Ni", "B", "B", "Ni", "Ni", "Ni", "Ni", "Ni", "Ni", "Si", "Si", "Si", "Si", "C", "C", "C", "C", "Si", "Si", "Si", "Si", "C", "C", "C", "C", "Si", "Si", "Si", "Si", "C", "C", "C", "C", "Si", "Si", "Si", "Si", "C", "C", "C", "C", "Si", "Si", "Si", "Si", "C", "C", "C", "C", "Si", "Si", "Si", "Si", "C", "C", "C", "C", "Si", "Si", "Si", "Si", "C", "C", "C", "C", "Si", "Si", "Si", "Si", "C", "C", "C", "C", "Si", "Si", "Si", "Si", "Ni", "Ni", "B", "Si", "Ni", "Ni", "Ni", "B", "Ni", "B", "Ni", "Ni", "Ni", "Ni", "Ni", "B", "B", "Ni", "Ni", "Ni", "Ni", "Ni", "Ni", "B", "B", "Ni", "Ni", "Ni", "Ni", "Ni", "Ni", "B", "B", "Ni", "Ni", "Ni"], "cartesian_positions_angstrom": [[-4.948, 5.072, -13.18], [-1.211, 5.072, -13.18], [-3.08, 1.402, -13.104], [-6.157, 3.546, -12.74], [-3.08, 4.83, -12.327], [-6.156, 1.655, -12.196], [-1.852, 3.188, -11.679], [-4.306, 3.188, -11.679], [-4.261, 0.776, -11.004], [-1.898, 0.776, -11.004], [-6.156, 4.616, -10.963], [-6.155, 1.439, -9.907], [-3.079, 2.17, -9.765], [-4.369, 4.365, -9.663], [-1.79, 4.366, -9.663], [-6.155, 1.758, -7.971], [-3.078, 1.804, -7.872], [-4.61, 4.428, -7.812], [-1.547, 4.429, -7.813], [-1.531, 2.65, -7.245], [-4.625, 2.649, -7.245], [-6.155, 5.326, -7.259], [-3.078, 0.017, -7.225], [-3.077, 5.34, -5.335], [-4.625, 2.66, -5.346], [-0.001, 0.011, -5.354], [-1.53, 2.66, -5.346], [-4.619, 4.444, -4.726], [-0.001, 1.775, -4.714], [-1.536, 4.444, -4.726], [-3.078, 1.78, -4.719], [-4.615, 4.441, -2.831], [0.0, 1.776, -2.831], [-1.538, 4.441, -2.831], [-3.077, 1.776, -2.831], [0.0, 3.553, -2.204], [-1.538, 0.888, -2.204], [-3.077, 3.553, -2.204], [-4.615, 0.888, -2.204], [0.0, 3.553, -0.317], [-1.538, 0.888, -0.317], [-3.077, 3.553, -0.317], [-4.615, 0.888, -0.317], [-3.077, 5.329, 0.314], [-4.615, 2.664, 0.314], [0.0, 0.0, 0.314], [-1.538, 2.664, 0.314], [-3.077, 5.329, 2.206], [-4.615, 2.664, 2.206], [0.0, 0.0, 2.206], [-1.538, 2.664, 2.206], [0.0, 3.553, 2.831], [-1.538, 0.888, 2.831], [-3.077, 3.553, 2.831], [-4.615, 0.888, 2.831], [-0.0, 3.551, 4.714], [-1.539, 0.889, 4.718], [-3.077, 3.555, 4.718], [-4.614, 0.889, 4.718], [-4.619, 4.442, 5.345], [-0.0, 1.776, 5.348], [-1.534, 4.442, 5.345], [-3.077, 1.782, 5.35], [-4.624, 4.443, 7.228], [-1.53, 4.443, 7.228], [-6.153, 1.774, 7.233], [-3.077, 1.783, 7.24], [-3.077, 5.318, 7.842], [-1.524, 2.673, 7.867], [-4.629, 2.673, 7.868], [-6.154, 5.336, 7.891], [-3.077, 5.315, 9.716], [-1.512, 2.671, 9.76], [-6.154, 5.327, 9.793], [-4.642, 2.671, 9.76], [-3.077, 1.764, 10.258], [-1.554, 4.476, 10.457], [-4.599, 4.477, 10.457], [-6.154, 1.743, 10.527], [-1.878, 2.706, 12.05], [-4.275, 2.707, 12.049], [-3.077, 1.106, 12.29], [-6.153, 3.744, 12.605], [-1.817, 5.078, 12.882], [-4.336, 5.077, 12.883], [-6.152, 1.422, 12.971], [-3.076, 3.64, 13.546], [-3.076, 1.728, 14.117], [-6.152, 4.969, 14.25], [-1.217, 3.282, 14.475], [-4.936, 3.281, 14.475], [-1.2, 0.824, 15.219], [-4.952, 0.824, 15.22], [-3.076, 4.492, 15.424], [-6.153, 2.325, 15.841], [-3.076, 1.068, 16.149], [-6.152, 4.266, 16.429], [-4.252, 2.629, 16.684], [-1.9, 2.629, 16.685], [-1.895, 5.375, 17.476], [-4.256, 5.375, 17.477], [-6.152, 1.612, 17.728], [-3.075, 3.775, 17.926], [-6.152, 5.046, 18.376], [-3.076, 1.884, 18.775], [-4.971, 3.485, 18.822], [-1.18, 3.485, 18.822], [-1.181, 0.747, 19.728], [-4.97, 0.747, 19.728], [-3.075, 4.543, 19.831], [-6.152, 2.353, 20.082], [-3.075, 1.062, 20.697], [-6.152, 4.217, 20.87], [-4.269, 2.691, 21.016], [-1.881, 2.691, 21.016]]}}, {"contact_face": "(010)", "contact_strains_percent": [6.3, 3.7], "area_angstrom2": 49.2, "formula": "C48B16Ni55Si55", "electron_barrier_eV": 1.14, "hole_barrier_eV": 1.76, "interface_energy_J_per_m2": 1.23, "rough_electron_barrier_at_the_opposite_face_eV": 1.51, "k_mesh": [6, 4, 1], "largest_force_eV_per_angstrom": 0.067, "relaxation_settled": true, "thickest_mixed_layer_angstrom": 1.4, "contact_atoms": 71, "contact_atoms_over_3.6_angstrom_from_the_semiconductors": 42, "structure_from_the_learned_potential": {"lattice_angstrom": [[0.0, 5.329, 0.0], [-9.23, 0.0, 0.0], [-0.943, 2.053, 36.256]], "species": ["Ni", "Ni", "Ni", "Ni", "B", "Ni", "B", "Ni", "B", "B", "Ni", "Ni", "Ni", "Ni", "Ni", "Ni", "Si", "Ni", "Ni", "Ni", "Si", "Si", "Si", "Ni", "Si", "Si", "C", "C", "C", "C", "C", "C", "Si", "Si", "Si", "Si", "Si", "Si", "C", "C", "C", "C", "C", "C", "Si", "Si", "Si", "Si", "Si", "Si", "C", "C", "C", "C", "C", "C", "Si", "Si", "Si", "Si", "Si", "Si", "C", "C", "C", "C", "C", "C", "Si", "Si", "Si", "Si", "Si", "Si", "C", "C", "C", "C", "C", "C", "Si", "Si", "Si", "Si", "Si", "Si", "C", "C", "C", "C", "C", "C", "Si", "Si", "Si", "Si", "Si", "Si", "C", "C", "C", "C", "C", "C", "Si", "Si", "Si", "Si", "Si", "Si", "C", "C", "C", "C", "C", "C", "Si", "Si", "Si", "Si", "Si", "Si", "Ni", "Ni", "Ni", "Si", "Ni", "Ni", "Ni", "Ni", "B", "Ni", "B", "Ni", "B", "Ni", "Ni", "B", "Ni", "Ni", "Ni", "Ni", "Ni", "Ni", "Ni", "Ni", "Ni", "Ni", "Ni", "Ni", "B", "B", "B", "B", "Ni", "Ni", "Ni", "Ni", "Ni", "Ni", "Ni", "Ni", "Ni", "Ni", "Ni", "Ni", "B", "B", "B", "B", "Ni", "Ni", "Ni", "Ni"], "cartesian_positions_angstrom": [[-9.014, 3.251, -14.053], [-8.077, 0.611, -14.056], [-3.542, 0.595, -13.949], [-4.424, 3.272, -13.879], [-0.255, 4.895, -13.092], [-1.005, 1.402, -13.114], [-7.667, 2.214, -12.949], [-6.907, 4.09, -12.953], [-3.03, 2.183, -12.869], [-4.96, 4.87, -12.851], [-2.194, 4.051, -12.786], [-5.765, 1.411, -12.788], [-3.59, 0.501, -11.483], [-9.167, 3.632, -11.526], [-8.271, 0.623, -11.538], [-4.405, 3.042, -11.325], [-1.257, 0.138, -11.192], [-1.861, 2.258, -11.119], [-7.045, 2.653, -11.019], [-5.946, 5.059, -10.985], [-9.123, 2.003, -9.888], [-7.716, 4.427, -9.843], [-5.725, 1.58, -9.736], [-2.134, 4.133, -9.726], [-4.341, 4.534, -9.612], [-3.297, 1.87, -9.595], [-9.214, 1.791, -7.977], [-7.712, 4.45, -7.939], [-1.578, 4.44, -7.865], [-6.105, 1.757, -7.865], [-4.619, 4.436, -7.771], [-3.074, 1.769, -7.763], [-0.041, 0.0, -7.332], [-7.675, 2.658, -7.306], [-1.517, 2.69, -7.259], [-6.171, 5.321, -7.234], [-3.054, 5.312, -7.176], [-4.612, 2.659, -7.163], [-6.167, 5.327, -5.344], [-7.69, 2.667, -5.39], [-3.08, 5.331, -5.299], [-4.617, 2.665, -5.299], [-0.002, 0.008, -5.394], [-1.524, 2.661, -5.351], [-7.706, 4.442, -4.736], [0.005, 1.773, -4.735], [-4.62, 4.447, -4.702], [-6.163, 1.776, -4.717], [-1.53, 4.441, -4.726], [-3.064, 1.779, -4.706], [-7.692, 4.441, -2.831], [0.0, 1.776, -2.831], [-4.615, 4.441, -2.831], [-6.153, 1.776, -2.831], [-1.538, 4.441, -2.831], [-3.077, 1.776, -2.831], [0.0, 3.553, -2.204], [-1.538, 0.888, -2.204], [-6.153, 3.553, -2.204], [-7.692, 0.888, -2.204], [-3.077, 3.553, -2.204], [-4.615, 0.888, -2.204], [0.0, 3.553, -0.317], [-1.538, 0.888, -0.317], [-6.153, 3.553, -0.317], [-7.692, 0.888, -0.317], [-3.077, 3.553, -0.317], [-4.615, 0.888, -0.317], [-6.153, 5.329, 0.314], [-7.692, 2.664, 0.314], [-3.077, 5.329, 0.314], [-4.615, 2.664, 0.314], [0.0, 0.0, 0.314], [-1.538, 2.664, 0.314], [-6.153, 5.329, 2.206], [-7.692, 2.664, 2.206], [-3.077, 5.329, 2.206], [-4.615, 2.664, 2.206], [0.0, 0.0, 2.206], [-1.538, 2.664, 2.206], [0.0, 3.553, 2.831], [-1.538, 0.888, 2.831], [-6.153, 3.553, 2.831], [-7.692, 0.888, 2.831], [-3.077, 3.553, 2.831], [-4.615, 0.888, 2.831], [0.006, 3.554, 4.725], [-1.538, 0.894, 4.716], [-6.157, 3.547, 4.728], [-7.69, 0.888, 4.724], [-3.079, 3.559, 4.718], [-4.618, 0.885, 4.719], [-7.689, 4.446, 5.359], [0.003, 1.774, 5.349], [-4.624, 4.437, 5.354], [-6.15, 1.769, 5.358], [-1.534, 4.447, 5.335], [-3.083, 1.782, 5.332], [-3.087, 1.784, 7.21], [-1.534, 4.453, 7.217], [-9.228, 1.772, 7.246], [-4.625, 4.433, 7.251], [-6.144, 1.765, 7.258], [-7.688, 4.451, 7.264], [-1.554, 2.675, 7.82], [-3.079, 0.011, 7.824], [-7.678, 2.67, 7.864], [-0.005, 5.321, 7.888], [-4.611, 2.656, 7.89], [-6.149, 5.326, 7.92], [-1.565, 2.68, 9.686], [-3.077, 0.023, 9.693], [-7.677, 2.674, 9.739], [-4.602, 2.642, 9.792], [-0.009, 5.312, 9.842], [-6.152, 5.319, 9.842], [-0.022, 1.812, 10.258], [-1.632, 4.416, 10.387], [-4.525, 4.431, 10.38], [-3.019, 1.747, 10.448], [-6.184, 1.795, 10.474], [-7.692, 4.406, 10.523], [-4.57, 2.691, 11.939], [-5.782, -0.004, 11.972], [-0.616, 0.15, 12.069], [-9.218, 2.512, 12.462], [-2.964, 4.541, 12.57], [-2.314, 1.884, 12.687], [-6.88, 1.962, 12.82], [-7.825, 4.379, 12.826], [-3.614, 2.966, 13.849], [-4.454, 1.074, 13.859], [-1.725, 0.308, 13.872], [-5.517, 3.776, 13.931], [-6.379, 0.292, 13.942], [-0.904, 3.797, 13.993], [-8.909, 1.037, 14.132], [-8.101, 2.929, 14.236], [-3.085, 4.555, 15.055], [-2.206, 1.866, 15.102], [-6.746, 1.848, 15.231], [-7.632, 4.57, 15.238], [-9.144, 2.705, 15.981], [-4.471, 2.64, 15.878], [-0.8, -0.046, 15.958], [-5.33, -0.026, 15.902], [-7.852, 0.814, 17.153], [-3.192, 0.759, 17.067], [-6.612, 3.465, 17.132], [-2.116, 3.426, 17.079], [-8.588, 4.262, 17.165], [-4.029, 4.235, 17.094], [-1.267, 1.571, 17.12], [-5.856, 1.581, 17.122], [-0.76, -0.039, 18.335], [-5.363, 0.009, 18.309], [-9.153, 2.665, 18.348], [-4.486, 2.638, 18.3], [-7.651, 4.525, 19.062], [-3.079, 4.558, 19.044], [-6.796, 1.919, 19.064], [-2.223, 1.852, 19.028], [-0.97, 3.698, 20.295], [-5.447, 3.796, 20.292], [-8.925, 1.062, 20.258], [-4.434, 1.123, 20.294], [-6.323, 0.307, 20.259], [-1.658, 0.251, 20.22], [-8.198, 2.951, 20.253], [-3.543, 2.962, 20.259], [-6.743, 1.917, 21.447], [-2.236, 1.779, 21.391], [-7.616, 4.534, 21.44], [-3.139, 4.614, 21.43]]}, "structure_relaxed_in_r2scan": {"lattice_angstrom": [[0.0, 5.329, 0.0], [-9.23, 0.0, 0.0], [-0.946, 2.066, 36.231]], "species": ["Ni", "Ni", "Ni", "Ni", "B", "Ni", "B", "Ni", "B", "B", "Ni", "Ni", "Ni", "Ni", "Ni", "Ni", "Si", "Ni", "Ni", "Ni", "Si", "Si", "Si", "Ni", "Si", "Si", "C", "C", "C", "C", "C", "C", "Si", "Si", "Si", "Si", "Si", "Si", "C", "C", "C", "C", "C", "C", "Si", "Si", "Si", "Si", "Si", "Si", "C", "C", "C", "C", "C", "C", "Si", "Si", "Si", "Si", "Si", "Si", "C", "C", "C", "C", "C", "C", "Si", "Si", "Si", "Si", "Si", "Si", "C", "C", "C", "C", "C", "C", "Si", "Si", "Si", "Si", "Si", "Si", "C", "C", "C", "C", "C", "C", "Si", "Si", "Si", "Si", "Si", "Si", "C", "C", "C", "C", "C", "C", "Si", "Si", "Si", "Si", "Si", "Si", "C", "C", "C", "C", "C", "C", "Si", "Si", "Si", "Si", "Si", "Si", "Ni", "Ni", "Ni", "Si", "Ni", "Ni", "Ni", "Ni", "B", "Ni", "B", "Ni", "B", "Ni", "Ni", "B", "Ni", "Ni", "Ni", "Ni", "Ni", "Ni", "Ni", "Ni", "Ni", "Ni", "Ni", "Ni", "B", "B", "B", "B", "Ni", "Ni", "Ni", "Ni", "Ni", "Ni", "Ni", "Ni", "Ni", "Ni", "Ni", "Ni", "B", "B", "B", "B", "Ni", "Ni", "Ni", "Ni"], "cartesian_positions_angstrom": [[-9.013, 3.229, -14.047], [-8.093, 0.651, -14.061], [-3.549, 0.591, -13.95], [-4.416, 3.285, -13.871], [-0.219, 4.876, -13.072], [-1.029, 1.376, -13.132], [-7.634, 2.217, -12.94], [-6.966, 4.125, -12.964], [-3.048, 2.168, -12.852], [-4.984, 4.872, -12.863], [-2.174, 4.026, -12.777], [-5.724, 1.429, -12.788], [-3.562, 0.468, -11.489], [-9.14, 3.645, -11.463], [-8.25, 0.648, -11.517], [-4.377, 3.016, -11.271], [-1.238, 0.139, -11.204], [-1.852, 2.244, -11.117], [-6.99, 2.683, -11.036], [-5.939, 5.043, -11.01], [-9.144, 2.001, -9.868], [-7.688, 4.445, -9.823], [-5.72, 1.554, -9.738], [-2.133, 4.145, -9.758], [-4.346, 4.562, -9.601], [-3.273, 1.839, -9.593], [-9.218, 1.796, -7.973], [-7.712, 4.455, -7.937], [-1.588, 4.442, -7.864], [-6.106, 1.758, -7.872], [-4.623, 4.436, -7.772], [-3.08, 1.765, -7.765], [-0.046, -0.0, -7.329], [-7.679, 2.661, -7.308], [-1.524, 2.695, -7.265], [-6.171, 5.326, -7.231], [-3.06, 5.309, -7.175], [-4.612, 2.659, -7.166], [-6.168, 5.329, -5.341], [-7.689, 2.667, -5.387], [-3.083, 5.329, -5.299], [-4.618, 2.665, -5.302], [-0.005, 0.008, -5.392], [-1.527, 2.66, -5.351], [-7.706, 4.443, -4.737], [0.003, 1.773, -4.738], [-4.622, 4.446, -4.705], [-6.163, 1.777, -4.718], [-1.532, 4.44, -4.726], [-3.066, 1.776, -4.708], [-7.692, 4.441, -2.831], [0.0, 1.776, -2.831], [-4.615, 4.441, -2.831], [-6.153, 1.776, -2.831], [-1.538, 4.441, -2.831], [-3.077, 1.776, -2.831], [0.0, 3.553, -2.204], [-1.538, 0.888, -2.204], [-6.153, 3.553, -2.204], [-7.692, 0.888, -2.204], [-3.077, 3.553, -2.204], [-4.615, 0.888, -2.204], [0.0, 3.553, -0.317], [-1.538, 0.888, -0.317], [-6.153, 3.553, -0.317], [-7.692, 0.888, -0.317], [-3.077, 3.553, -0.317], [-4.615, 0.888, -0.317], [-6.153, 5.329, 0.314], [-7.692, 2.664, 0.314], [-3.077, 5.329, 0.314], [-4.615, 2.664, 0.314], [0.0, 0.0, 0.314], [-1.538, 2.664, 0.314], [-6.153, 5.329, 2.206], [-7.692, 2.664, 2.206], [-3.077, 5.329, 2.206], [-4.615, 2.664, 2.206], [0.0, 0.0, 2.206], [-1.538, 2.664, 2.206], [0.0, 3.553, 2.831], [-1.538, 0.888, 2.831], [-6.153, 3.553, 2.831], [-7.692, 0.888, 2.831], [-3.077, 3.553, 2.831], [-4.615, 0.888, 2.831], [0.004, 3.556, 4.724], [-1.539, 0.896, 4.715], [-6.158, 3.552, 4.727], [-7.69, 0.891, 4.724], [-3.079, 3.561, 4.717], [-4.618, 0.887, 4.719], [-7.691, 4.45, 5.358], [0.001, 1.777, 5.349], [-4.623, 4.44, 5.351], [-6.151, 1.774, 5.356], [-1.535, 4.451, 5.335], [-3.083, 1.785, 5.333], [-3.088, 1.791, 7.21], [-1.537, 4.459, 7.214], [-9.231, 1.782, 7.242], [-4.626, 4.438, 7.246], [-6.147, 1.772, 7.253], [-7.691, 4.458, 7.261], [-1.556, 2.685, 7.829], [-3.082, 0.017, 7.821], [-7.68, 2.677, 7.866], [-0.01, 5.332, 7.889], [-4.614, 2.66, 7.89], [-6.149, 5.333, 7.915], [-1.568, 2.7, 9.694], [-3.083, 0.035, 9.678], [-7.684, 2.69, 9.738], [-4.607, 2.65, 9.794], [-0.016, 5.338, 9.827], [-6.158, 5.332, 9.842], [-0.027, 1.837, 10.27], [-1.647, 4.441, 10.397], [-4.526, 4.442, 10.366], [-3.017, 1.753, 10.454], [-6.196, 1.803, 10.474], [-7.706, 4.426, 10.522], [-4.577, 2.713, 11.958], [-5.748, -0.01, 11.998], [-0.629, 0.096, 12.12], [-9.201, 2.442, 12.478], [-2.967, 4.52, 12.588], [-2.336, 1.829, 12.685], [-6.855, 1.952, 12.827], [-7.804, 4.354, 12.829], [-3.601, 2.955, 13.851], [-4.459, 1.059, 13.864], [-1.707, 0.279, 13.896], [-5.515, 3.769, 13.945], [-6.406, 0.293, 13.959], [-0.929, 3.734, 13.977], [-8.835, 0.993, 14.154], [-8.112, 2.916, 14.23], [-3.086, 4.542, 15.066], [-2.223, 1.847, 15.097], [-6.749, 1.856, 15.252], [-7.598, 4.516, 15.259], [-9.176, 2.712, 15.971], [-4.464, 2.637, 15.884], [-0.804, -0.062, 15.941], [-5.32, -0.004, 15.908], [-7.9, 0.829, 17.135], [-3.181, 0.764, 17.06], [-6.556, 3.488, 17.151], [-2.117, 3.412, 17.077], [-8.577, 4.249, 17.148], [-4.031, 4.234, 17.092], [-1.241, 1.552, 17.114], [-5.864, 1.581, 17.124], [-0.746, -0.048, 18.33], [-5.332, 0.03, 18.309], [-9.163, 2.687, 18.346], [-4.48, 2.633, 18.299], [-7.627, 4.532, 19.043], [-3.067, 4.544, 19.031], [-6.818, 1.899, 19.045], [-2.23, 1.828, 19.024], [-1.013, 3.673, 20.282], [-5.45, 3.773, 20.269], [-8.918, 1.061, 20.253], [-4.423, 1.115, 20.29], [-6.307, 0.305, 20.246], [-1.653, 0.243, 20.213], [-8.2, 2.969, 20.24], [-3.525, 2.96, 20.252], [-6.747, 1.918, 21.425], [-2.248, 1.752, 21.389], [-7.594, 4.54, 21.424], [-3.149, 4.622, 21.411]]}}], "notes_on_the_results": {"notes": ["the search could add or remove atoms at the chemical potentials given, as if from a reservoir, and the interface energy includes what that gained; had the two crystals been their only source, with pure elements left over, the same cells would give 1.90 J/m², or less if those elements reacted in turn"]}, "run_times": ["structure search with the learned potential PET-MAD, 3 runs (115 to 244 atoms): 1,081 to 1,744 s each on 16 vCPUs (AMD EPYC).", "r²SCAN relaxation in our DFT code, 3 runs (115 to 244 atoms): 108 to 395 s each on 16 vCPUs (AMD EPYC, Intel Xeon).", "r²SCAN single point in our DFT code (244 atoms): 3,244 s on 16 vCPUs (AMD EPYC).", "r²SCAN single point in our DFT code, 2 runs (115 to 174 atoms): 77 to 188 s each on 16 vCPUs (AMD EPYC)."]}